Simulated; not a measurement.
{"step": "HCl* → Cl* + H*", "covered_by": "O*, 22 in the cell, or 20.5 a nm²", "face": "RuAl(100)", "about": "Part of a network of reactions for the thermal atomic layer deposition of RuAl on itself. The slab was cut from the crystal at rev-vdW-DF2's lattice (a = 2.993 Å), and is 8.8 Å thick, with its lowest 57% of atoms held and Al outermost. In rev-vdW-DF2 it had the lowest surface energy of 8 endings of 5 low-index faces that aren't polar, each in its smallest cell, at chemical potentials midway between those of the film's equilibria with its two neighbouring solids. In rev-vdW-DF2's tests of this slab with Cl, CO and an adatom, a finer k-mesh than the energies' moved an energy of adsorption by up to 0.02 eV (0.9%), a wider cell (where the site was the same) by 0.02 eV (0.9%), and more held layers by 0.02 eV (1.2%), where the percentages are of those energies' mean size.", "method": "Plane-wave PAW DFT in our DFT code. rev-vdW-DF2 made the structures and vibrations, from starts that learned potentials proposed, and r²SCAN+rVV10, optB88-vdW and RPBE are single points on those structures. optB88-vdW is close kin to rev-vdW-DF2, so their agreement shows little. RPBE has no dispersion, so it binds large fragments too weakly, to the slab and to each other. A star marks what is adsorbed. Energies are electronic, with no zero-point energy unless they say so. PET-MAD ran with D3 dispersion. The slab is Al48Ru36, with its lowest 48 atoms held, in a cell of 1.07 nm² by 25 Å, with a dipole correction. Its k-mesh is 2×2 shifted for structures and 3×3 for energies, which are extrapolated from a Gaussian smearing of 0.2 eV. Each energy had a search for lower electronic states. rev-vdW-DF2's also tested for a magnet, and the other methods have spin only where it found one. In a bond or a structure the slab's atoms are marked (s) and the layer's (l), and z is from the slab's highest atom under the layer alone. Atoms count as bonded within 1.22 times the sum of their covalent radii plus 0.1 Å, and hollows of different stacking aren't told apart. Wavenumbers are with the slab held still, so by the reduced mass the stretch of a bond to one of its atoms is too low, by up to about half where that atom is much the lighter. The layer is held still too, so the stretch of a heavy atom's bond to one of its light atoms can be several times too low. The layer's copies are spectators, and whatever the equation names is added to them. Every structure has that same count, which stay whole on the slab but are arranged anew, and its energy is taken against the layer alone, as its own search arranged it, which needn't be the lowest way. What is added can squeeze the spectators into the rest of a small cell, which can cost more than on a wide face at this coverage. Only a metal atom that is added, bare or in a complex, may bond to spectators, and not if one of its ligands is their like. Any other bond to one counts as another species, and so as another step. Whether such a layer would form, or last at a process's temperature, isn't tested here. Each reactant and product is at its lowest found, in a cell of its own with the whole layer.", "the_layer_alone_in_rev-vdW-DF2": {"copies_by_their_bonds": {"O to 2 Al and 2 Ru": 10, "O to 2 Al": 8, "O to 3 Al": 3, "O to 3 Al and 1 Ru": 1}, "copies_under_a_slab_atom": 10, "it_rebuilds_the_face": "It moves atoms of the slab by up to about 1.5 Å."}, "search": "The learned potential PET-MAD began 36 scans and 80 guesses with the bonds half made, tried tops in 64 further arrangements of the spectators, and refined the lowest.", "known_errors": ["Against 15 barriers of small molecules on Ru, Rh, Ir and NiAl, derived from measurements (three are those of functionals that match molecular beams, one of them RPBE), the mean absolute error was 0.41 eV (46% of the mean size) in rev-vdW-DF2, 0.50 (55%) in r²SCAN+rVV10, 0.35 (39%) in optB88-vdW and 0.16 (18%) in RPBE. On average rev-vdW-DF2 put the 7 from the gas 0.56 eV (77%) too low, the 5 splittings on the surface 0.29 eV (31%) too low and the 3 recombinations 0.28 eV (22%) too high. In rev-vdW-DF2, 29 differences between them of over 0.2 eV (0.87 on average) were 58% off, and 86% had the right sign. So rev-vdW-DF2 missed our pass mark (0.2 eV and 25%, with differences under 50% off and 85% right in sign). RPBE met it. Trends between faces are barely tested. No measured case had a halogen, a precursor or a large ligand, or was on Mo or a silicide.", "That check is of clean faces. Among spectators only two values were checked, water's binding among O on Ru and CO's barrier to burning among O on Rh (with 0.44 of a layer, against the measured 0.5), and the mean absolute error was 0.18 eV (20% of the mean size) in rev-vdW-DF2, 0.33 (37%) in r²SCAN+rVV10, 0.18 (21%) in optB88-vdW and 0.27 (30%) in RPBE. These are too few for a pass.", "A lower arrangement may exist. A fragment that is no step's reactant has seldom had such a start.", "Of 161 random states and tops on covered faces, a search twice as long from another seed found one lower by over 0.1 eV for 29 (18%), by 1.12 eV at most, and only a higher one for 25. It found one for 1 of the 2 that had none.", "In 14 random cases with no spin in the narrower cells, VASP's r²SCAN+rVV10 gave the saddles' heights over their two ends within 0.008 eV of this program's on average (1.0% of their mean size), and 0.04 eV at worst."], "outcome": "Its barrier is unknown, which doesn't show that the step is slow. The search with the potential found no path from these reactants to these products. That may mean that the layer leaves it no room or reacts with it, or only that the search failed.", "reaction_energy_eV": {"covered": {"r²SCAN+rVV10": -1.77, "optB88-vdW": -1.45, "RPBE": -0.75, "signs": "agree"}, "clean": {"rev-vdW-DF2": -1.83, "r²SCAN+rVV10": -1.73, "optB88-vdW": -1.97, "RPBE": -1.82}}, "doubts": ["Some of these results are doubtful; see the notes after them."], "notes_on_the_results": {"doubts": ["HCl*, with the layer, moves an atom of the slab by about 1.53 Å, so it doesn't simply lie on the face as that was cut.", "Cl*, with the layer, moves an atom of the slab by about 1.4 Å, so it doesn't simply lie on the face as that was cut.", "H*, with the layer, moves an atom of the slab by about 1.64 Å, so it doesn't simply lie on the face as that was cut.", "In rev-vdW-DF2 3 of 4 starts of H* didn't stay as they were. The lowest of those moved an atom of the surface by 2.2 Å, 0.74 eV below the given state, which may be short-lived."]}, "run_times": ["a search for a fragment's layers with the learned potential PET-MAD (109 atoms): 3,048 s on 16 vCPUs (AMD EPYC).", "anneals by molecular dynamics, and relaxations with a learned potential, and not DFT (106 atoms): 99 s on one shared H100.", "relaxations with a learned potential, and not DFT (106 atoms): 2 s on one shared H100.", "rev-vdW-DF2 relaxation of a slab in our DFT code, 4 runs (106 atoms): 50 to 205 s each on 16 vCPUs (AMD EPYC).", "rev-vdW-DF2 single point on a slab in our DFT code, with a search for lower electronic states (106 atoms): 265 s on 16 vCPUs (AMD EPYC).", "a search for a fragment's poses with the learned potential PET-MAD (86 atoms): 127 s on 16 vCPUs (AMD EPYC).", "a search for a step's saddles with the learned potential PET-MAD, 2 runs (86 to 108 atoms): 1,517 to 2,479 s each on 16 vCPUs (AMD EPYC, Intel Xeon).", "a search for a fragment's poses among spectators with the learned potential PET-MAD (108 atoms): 618 s on 16 vCPUs (AMD EPYC)."]}